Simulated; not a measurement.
{"formula": "NaLa(NH2)4", "space_group": "Cc", "property": "refractive index and optical absorption", "method": {"name": "r²SCAN by independent particles, moved to HSE06's gap, without excitons, local fields, phonons or spin–orbit coupling", "program": "dft", "known_error": "In our tests on 54 crystals with direct gaps over 1.2 eV, it missed the refractive index measured below the gap by 3% on average, while Abbe numbers were about a quarter too high, and absorption near the edge was often only half the measured."}, "notes": ["r²SCAN misplaces the f levels of La, so the transitions from or to them are unreliable.", "The remaining notes are on the crystal's structure and ground state.", "The gap in r²SCAN is typically 20 to 30% too narrow, by our tests."], "structure": {"cell": {"a": 7.217, "b": 15.519, "c": 6.303, "beta": 123.68}, "sites": [["Na", "4a", 0, 0.0598, 0], ["La", "4a", 0.0027, 0.1744, 0.4949], ["N", "4a", 0.2343, 0.0584, 0.4951], ["N", "4a", 0.2684, 0.3046, 0.5151], ["N", "4a", 0.2541, 0.4303, 0.0162], ["N", "4a", 0.2615, 0.1928, -0.0238], ["H", "4a", 0.1426, 0.3428, 0.3803], ["H", "4a", 0.1722, 0.4668, 0.8538], ["H", "4a", 0.1286, 0.4139, 0.0379], ["H", "4a", 0.1872, 0.2181, 0.0606], ["H", "4a", 0.3225, 0.2721, 0.4185], ["H", "4a", 0.3001, 0.0173, 0.4273], ["H", "4a", 0.3657, 0.067, 0.6799], ["H", "4a", 0.3802, 0.152, 0.1103]], "relaxed_in": "r²SCAN", "starting_structure": "a guess, made by putting other elements into another crystal's structure, and relaxing or resizing it with learned potentials"}, "values": {"refractive_index_at_long_wavelengths": 1.7, "electronic_permittivity": 2.88, "refractive_index_at_589_nm": 1.73, "refractive_index_at_589_nm_by_polarisation": {"at 7° from c": 1.71, "nearly perpendicular to the bc plane": 1.73, "along b": 1.74}, "birefringence_at_long_wavelengths": 0.022, "birefringence_at_589_nm": 0.028, "abbe_number": 32, "onset_of_direct_absorption_at_1_per_μm_eV": 4.57, "onset_above_band_gap_eV": 0.44, "onset_of_direct_absorption_at_10_per_μm_eV": 5.32, "direct_absorption_at_589_nm_per_μm": 0, "efficiency_of_an_ideal_solar_cell_0.5_μm_thick_by_direct_absorption_percent": 0.0}, "ground_state": {"method": "r²SCAN", "program": "dft", "energy_above_hull_meV_per_atom": 0, "magnetic_order": "none"}, "notes_on_the_results": {"notes": ["Every transition is moved up by 0.88 eV, which makes the least direct gap 4.18 eV, as in HSE06. The band gap in HSE06 is 4.13 eV, and without phonons nothing is absorbed between the two.", "The transition across r²SCAN's least direct gap, at Γ, is weak: its Kane energy 2|p|²/m is 0.06 eV, as a mean over polarisations. The first transition at that point whose mean Kane energy is 1 eV or more lies 0.38 eV higher.", "Direct absorption that is under 1 per μm, but can still matter in a thick piece, begins at the least direct gap of 4.18 eV.", "Some polarisation reaches 1 per μm at 4.45 eV, and at 4.72 eV all of them do, a spread of 0.27 eV. The first polarisation lies along b and the last at 4° from a, 90° apart.", "Up to 11 eV, the mean ε₂, smoothed by 0.1 eV, has peaks of 2.4 at 6.3 eV and 2.3 at 8.8 eV.", "The onsets share the error of HSE06's gap. In our tests on crystals other than halides to which it gave 4 to 6 eV, HSE06 missed 14 measured band gaps by 0.4 eV on average, nearly always too narrow, and 28 edges of absorption by as much, either way."]}, "run_times": {"this_property": ["HSE06 single point with band energies (28 atoms, 20 k-points, bands at 4 k-points): 12 s on 16 vCPUs (AMD EPYC).", "r²SCAN single point with independent-particle optics (28 atoms, 63 k-points, 143 bands, k·p interpolation between the k-points): 2.2 min on 4 vCPUs (Intel Xeon).", "r²SCAN single point with independent-particle optics (28 atoms, 63 k-points, 1 k-point for the optics, 65 empty bands): 14 s on 16 vCPUs (AMD EPYC).", "Together these used 16 vCPU-minutes."]}}